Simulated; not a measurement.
{"formula": "KPb2Br5", "space_group": "I4/mcm", "property": "relaxed structure and formation energy", "method": {"name": "r²SCAN+rVV10", "program": "dft", "known_error": "On compounds with a large volume per atom in our tests, it missed measured formation enthalpies by 0.06 eV per atom and volumes by 1.7% on average. Its competing phases and elements may have used any of our builds. Put on one zero, their energies agreed within 0.13 meV per atom in nine of ten, but about one magnetic run in fifty ended in another state."}, "notes": ["A learned potential took the relaxation's first steps, and DFT finished it. No distortion of lower symmetry was looked for, except any that an order of spins or orbitals brings, so the crystal may be unstable against one.", "The values with spin–orbit coupling rest on a further run, with no atom moved. All the others leave it out. In our tests on four compounds of Pb, formation energies lay 0.12 eV per atom below measured enthalpies on average without the coupling, and 0.03 below with it.", "The hull is built from a list of measured and predicted phases of these elements, in the same method. Most of those were relaxed by a learned potential and then loosely by DFT, which in a few left the potential's cell as it was.", "Without spin–orbit coupling, which lowers free atoms of Tl, Pb, Bi and Po, the cohesive energy is too high.", "A label such as Br1 counts that element's sites, in the structure's order.", "The formation energy is relative to bcc K, fcc Pb and solid Br₂.", "Without spin–orbit coupling, the gap in r²SCAN+rVV10 of a halide of Tl or Pb is typically about 10% too narrow.", "With spin–orbit coupling a gap in r²SCAN+rVV10 is usually too narrow, so it needn't be nearer the real one than the gap without."], "structure": {"cell": {"a": 8.353, "c": 14.127}, "sites": [["K", "4a", 0, 0, 0.25], ["Pb", "8h", 0.1622, 0.6622, 0], ["Br", "4c", 0, 0, 0], ["Br", "16l", 0.156, 0.656, 0.3596]], "relaxed_in": "r²SCAN+rVV10", "before_relaxation": {"source": "a calculated one from the Materials Cloud three-dimensional crystals database, as copied in the data set Massive Atomic Diversity", "space_group": "I4/mcm", "cell": {"a": 8.305, "c": 14.211}, "sites": [["K", "4a", 0, 0, 0.25], ["Pb", "8h", 0.1607, 0.6607, 0], ["Br", "4c", 0, 0, 0], ["Br", "16l", 0.1546, 0.6546, 0.3619]]}}, "values": {"formation_energy_eV_per_atom": -1.305, "energy_above_hull_meV_per_atom": 0, "cohesive_energy_eV_per_atom": 3.12, "band_gap_eV": 3.31, "gap_is_direct": false, "least_direct_gap_eV": 3.38, "density_g_per_cm3": 5.75, "volume_Å3_per_atom": 30.8, "magnetic_order": "none", "formation_energy_with_spin_orbit_eV_per_atom": -1.234, "band_gap_with_spin_orbit_eV": 2.72, "least_direct_gap_with_spin_orbit_eV": 2.77, "dimensions_of_bonding": 3, "is_polar": false, "nearest_neighbours_Å": {"Pb–Br": 2.92, "K–Br": 3.51}, "neighbours": {"K": "10 Br (8 at 3.51 and 2 at 3.53 Å)", "Pb": "8 Br (2 at 2.92, 2 at 3.13 and 4 at 3.32 Å)", "Br1": "4 Pb at 3.13 Å and 2 K at 3.53 Å", "Br2": "3 Pb (1 at 2.92 and 2 at 3.32 Å) and 2 K at 3.51 Å"}, "shortest_distances_of_other_pairs_Å": {"Pb–Pb": 3.83}, "lowest_mixture_of_other_formulas": [{"formula": "KPbBr3", "space_group": "Pnma", "share_of_atoms": 0.625, "formation_energy_eV_per_atom": -1.44, "structure_is_by_analogy": true}, {"formula": "PbBr2", "space_group": "Pnma", "share_of_atoms": 0.375, "formation_energy_eV_per_atom": -1.055, "structure_is_from": "the Materials Project"}], "energy_above_that_mixture_meV_per_atom": -10}, "measured": ["Measured on KPb2Br5 (monoclinic, P21/c): band gap 4.12 eV.", "Measured on KPb2Br5 (monoclinic, P21/c): density 5.619 g/cm³.", "Measured on KPb2Br5 (monoclinic, P21/c): optical gap 3.46 eV (optical absorption edge)."], "notes_on_the_results": {"notes": ["Through its 8 Br, Pb shares faces with 5 Pb, and corners with 2 Pb. That count leaves out K.", "Another structure of this formula, one from the Materials Project in space group P2_1/c, lies 3 meV per atom below the crystal, which counts as a tie, and has nearly the same volume.", "The relaxed crystal is itself among the listed phases, one built by analogy.", "No moments survive from a start with parallel spins.", "The band gap is indirect, from a point near k = (0.57, 0, 0.01) to the zone-boundary point k = (0, 0, 1). The least direct gap lies at the zone-boundary point k = (0, 0, 1). Here k is in the reciprocal axes of the conventional cell."]}, "run_times": {"relaxation_and_ground_state": ["r²SCAN+rVV10 single point, 3 runs (16 atoms): from 8 s (16 k-points) to 14 s (16 k-points, spin-polarised) on 4 vCPUs (AMD EPYC), summing to 32 s.", "r²SCAN+rVV10 relaxation (16 atoms, 16 k-points, 6 steps): 16 s on 4 vCPUs (AMD EPYC).", "r²SCAN+rVV10 single point with band energies, 3 runs (16 atoms, 3×3×3 k-mesh): from 8 s (bands at 31 k-points) to 11 s (bands at 26 k-points) on 16 vCPUs (AMD EPYC), summing to 29 s.", "r²SCAN+rVV10+SOC single point with band energies, 2 runs (16 atoms, 16 k-points): 12 s (bands at 9 k-points) and 25 s (with a search for the band edges over many further k-points) on 16 vCPUs (AMD EPYC).", "Together these used 21 vCPU-minutes."]}}